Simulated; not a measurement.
{"formula": "Zr4Cu3Au", "space_group": "Pmm2", "property": "electric field gradients and quadrupole couplings", "method": {"name": "r²SCAN", "program": "dft", "known_error": "These runs use the DFT code's usual PAW data, as the ground state did."}, "notes": ["The gradients are for atoms at rest. Vzz is the tensor's principal value of largest size. A coupling is the size of eQVzz/h, for the isotope's tabulated quadrupole moment Q (Stone, IAEA, INDC(NDS)-0833, 2021). A site's number counts its element's sites in the structure's order.", "Spin–orbit coupling is left out, which can move the gradients at and beside Au. In our tests it moved some heavy elements' by next to nothing, and Bi's in Bi₂Se₃ by over half.", "The gradients are those of the magnetic state, whose order, uneven filling of the orbitals or slight distortion can give a site a gradient or an asymmetry that the structure's symmetry forbids. Where it makes a site's atoms differ, the largest is given. An NQR line leaves out the hyperfine field of that order, which would split it."], "caution": "The crystal's structure or ground state is in some doubt; see the notes after the results.", "structure": {"cell": {"a": 3.302, "b": 4.17, "c": 10.564}, "sites": [["Zr", "1a", 0, 0, 0], ["Zr", "1b", 0, 0.5, 0.3213], ["Zr", "1c", 0.5, 0, 0.5142], ["Zr", "1d", 0.5, 0.5, 0.8042], ["Cu", "1a", 0, 0, 0.7305], ["Cu", "1b", 0, 0.5, 0.59], ["Cu", "1c", 0.5, 0, 0.2439], ["Au", "1d", 0.5, 0.5, 0.0923]], "relaxed_in": "r²SCAN", "starting_structure": "a calculated one from the Alexandria database"}, "values": {"sites": {"Zr1": {"Vzz_1e21_V_per_m2": -0.81, "asymmetry": 0.75, "isotope": "91Zr", "quadrupole_coupling_size_MHz": 3.46, "highest_NQR_line_MHz": 0.956}, "Zr2": {"Vzz_1e21_V_per_m2": 1.71, "asymmetry": 0.48, "isotope": "91Zr", "quadrupole_coupling_size_MHz": 7.26, "highest_NQR_line_MHz": 2.09}, "Zr3": {"Vzz_1e21_V_per_m2": -1.57, "asymmetry": 0.78, "isotope": "91Zr", "quadrupole_coupling_size_MHz": 6.68, "highest_NQR_line_MHz": 1.83}, "Zr4": {"Vzz_1e21_V_per_m2": 0.69, "asymmetry": 0.08, "isotope": "91Zr", "quadrupole_coupling_size_MHz": 2.94, "highest_NQR_line_MHz": 0.881}, "Cu1": {"Vzz_1e21_V_per_m2": 4.25, "asymmetry": 0.11, "isotope": "63Cu", "quadrupole_coupling_size_MHz": 22.6, "highest_NQR_line_MHz": 11.3}, "Cu2": {"Vzz_1e21_V_per_m2": 4.4, "asymmetry": 0.2, "isotope": "63Cu", "quadrupole_coupling_size_MHz": 23.4, "highest_NQR_line_MHz": 11.8}, "Cu3": {"Vzz_1e21_V_per_m2": 4.83, "asymmetry": 0.07, "isotope": "63Cu", "quadrupole_coupling_size_MHz": 25.7, "highest_NQR_line_MHz": 12.8}, "Au": {"Vzz_1e21_V_per_m2": 35.0, "asymmetry": 0.14, "Vzz_axis": "along a", "isotope": "197Au", "quadrupole_coupling_size_MHz": 463, "highest_NQR_line_MHz": 232}}}, "ground_state": {"method": "r²SCAN", "program": "dft", "energy_above_hull_meV_per_atom": 53, "magnetic_order": "ferromagnetic", "kind_of_order_is_decided_in_this_method": false}, "notes_on_the_results": {"notes": ["By Löwdin's projections in the DFT code, Au's d orbitals hold 9.50 electrons, and dxy + dx²−y² − (dxz + dyz)/2 − dz² is −0.04, with z along the axis of Vzz. These counts move charge from anions to cations, so they compare only between sites with like neighbours, and to about 0.03 electron. A positive imbalance makes Vzz more positive, but uneven p orbitals, which aren't counted, often outweigh it.", "The gradient at Au is less sure than the known error says. Those of linear gold(I) were 11 to 38% too small, and those of square-planar gold(III) up to 1.9 mm/s off, most of all where the measured one is near zero.", "At Zr1, Zr2, Zr3, Zr4, Cu1, Cu2 and Cu3, a coarser mesh of k-points may change the gradient by up to a quarter, or by 0.04 × 10²¹ V/m² where it is small.", "The remaining notes are on the crystal's structure and ground state.", "The magnetic order is undecided, since the lowest states are too close to rank with confidence. DFT often gives a metal weak moments that the real one lacks, so this one's may not be real."]}, "run_times": {"this_property": ["r²SCAN single point with electric field gradients (8 atoms, 2,736 k-points, spin-polarised): 8.4 min on 16 vCPUs (Intel Xeon).", "r²SCAN single point with electric field gradients on a coarser k-mesh as a check (8 atoms, 1,232 k-points, spin-polarised): 6.3 min on 16 vCPUs (Intel Xeon).", "r²SCAN single point (8 atoms, 594 k-points, spin-polarised): 1.7 min on 16 vCPUs (AMD EPYC).", "Together these used 4.4 vCPU-hours."]}}